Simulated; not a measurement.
{"formula": "Fe6O7F5", "space_group": "P1", "property": "refractive index and optical absorption", "method": {"name": "r²SCAN+U by independent particles, moved to HSE06's gap, without excitons, local fields, phonons or spin–orbit coupling", "program": "dft", "known_error": "We have no test on magnets, and in our tests on 54 other crystals with direct gaps over 1.2 eV, it missed the refractive index measured below the gap by 3% on average."}, "notes": ["The onsets share the error of HSE06's gap. In our tests on 44 magnetic insulators of 3d metals, HSE06 missed the measured gap, mostly an edge of absorption, by 0.7 eV on average, and was usually too wide.", "Coordinates of k are in the reciprocal axes of the conventional cell.", "The remaining notes are on the crystal's structure and ground state.", "In our tests on oxides, the gap in r²SCAN with a U missed measured ones by 0.5 eV on average, and was about as often too wide as too narrow.", "r²SCAN+U can choose the wrong magnetic order, or give one to a crystal that really has none."], "caution": "Some of these results are doubtful; see the notes after them.", "values": {"refractive_index_at_long_wavelengths": 2.25, "electronic_permittivity": 5.08, "refractive_index_at_589_nm": 2.73, "refractive_index_at_589_nm_by_polarisation": {"at 43° from a": 2.19, "at 44° from b": 2.82, "at 6° from c": 3.1}, "birefringence_at_long_wavelengths": 0.335, "birefringence_at_589_nm": 0.908, "abbe_number": null, "onset_of_direct_absorption_at_1_per_μm_eV": 1.91, "onset_above_band_gap_eV": 0.23, "onset_of_direct_absorption_at_10_per_μm_eV": 2.19, "direct_absorption_at_589_nm_per_μm": 5.5, "efficiency_of_an_ideal_solar_cell_0.5_μm_thick_by_direct_absorption_percent": 20.8}, "structure": {"cell": {"a": 4.58, "b": 5.578, "c": 7.596, "alpha": 86.05, "beta": 89.82, "gamma": 88.02}, "sites": [["Fe", "1a", 0, 0, 0], ["Fe", "1a", -0.0089, 0.6931, 0.3657], ["Fe", "1a", 0.0198, 0.3467, 0.6981], ["Fe", "1a", 0.5139, 0.8443, 0.6815], ["Fe", "1a", 0.547, 0.1663, 0.3393], ["Fe", "1a", 0.5839, 0.5194, 0.0295], ["O", "1a", 0.2377, 0.0433, 0.7796], ["O", "1a", 0.3405, 0.8856, 0.4622], ["O", "1a", 0.7093, 0.8068, 0.9058], ["O", "1a", 0.7305, 0.4726, 0.2611], ["O", "1a", 0.8249, 0.3031, 0.9154], ["O", "1a", 0.8358, 0.975, 0.2411], ["O", "1a", 0.8145, 0.649, 0.5968], ["F", "1a", 0.2272, 0.7048, 0.1179], ["F", "1a", 0.2319, 0.3849, 0.4601], ["F", "1a", 0.3235, 0.2188, 0.1171], ["F", "1a", 0.3211, 0.5422, 0.7944], ["F", "1a", 0.737, 0.1508, 0.579]], "relaxed_in": "r²SCAN+U (U = 2.5 eV on Fe)", "starting_structure": "a calculated one from the Materials Project"}, "ground_state": {"method": "r²SCAN+U", "program": "dft", "energy_above_hull_meV_per_atom": 68, "magnetic_order": "ferrimagnetic"}, "notes_on_the_results": {"notes": ["Every transition is moved up by 1.05 eV, which makes the least direct gap 1.90 eV, as in HSE06. The band gap in HSE06 is 1.68 eV, and without a phonon or the flip of a spin nothing is absorbed between the two.", "The transition across r²SCAN+U's least direct gap, at a point near k = (0.17, 0.2, −0.29), is weak: its Kane energy 2|p|²/m is 0.09 eV, as a mean over polarisations. No transition at that point up to 3.0 eV higher has a mean Kane energy of 1 eV.", "Some polarisation reaches 1 per μm at 1.90 eV, and at 2.01 eV all of them do, a spread of 0.11 eV. The first polarisation lies at 44° from a and the last at 17° from b, 88° apart.", "Up to 9 eV, the mean ε₂, smoothed by 0.1 eV, has peaks of 2.3 at 2.3 eV, 5.6 at 4.3 eV and 3.4 at 7.5 eV.", "Light of 589 nm lies above the direct gap, so the index there is the real part of a complex one, which we haven't tested and which can change fast with the wavelength. The mean index doesn't rise from 656 nm to 486, where it is 2.61 and 2.29, so it has no Abbe number.", "Sunlight (AM1.5G) offers 23.0 mA/cm² above the band gap of 1.68 eV, of which a film 500 nm thick on a mirror, with no reflection at its front, absorbs 16.4 by direct transitions. With only the radiative loss of a perfect absorber with that gap, a film's efficiency would be 20.8%. That is as uncertain as the absorption near the edge.", "The shift exceeds the gap that it corrects, so the strength of the absorption near the edge is uncertain. Where that absorption is strong, the index is uncertain too, even at long wavelengths. In a magnet one shift for all transitions is crude, and those within an ion's own shell, which colour many such crystals, are missing.", "The remaining notes are on the crystal's structure and ground state.", "Another structure of this formula, one from the Materials Project in space group Pm, lies 21 meV per atom below the crystal."]}, "run_times": {"this_property": ["HSE06 single point with band energies (18 atoms, 40 k-points, bands at 5 k-points, spin-polarised): 2.1 min on 16 vCPUs (Intel Xeon).", "r²SCAN+U single point with independent-particle optics (18 atoms, 192 k-points, 164 bands, k·p interpolation between the k-points, spin-polarised): 3.4 min on 16 vCPUs (Intel Xeon).", "r²SCAN+U single point with independent-particle optics (18 atoms, 192 k-points, 1 k-point for the optics, 53 empty bands, spin-polarised): 2.2 min on 16 vCPUs (Intel Xeon).", "Together these used 2.1 vCPU-hours."]}}